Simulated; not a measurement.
{"formula": "NdPtAl", "space_group": "Pnma", "property": "relaxed structure and formation energy", "method": {"name": "r²SCAN", "program": "our DFT code", "known_error": "On compounds of trivalent lanthanides with 4f in the core in our tests, it missed measured volumes by 1.5% and five formation enthalpies by 0.1 eV per atom on average. Its competing phases and elements may have used one too. Put on one zero, their energies agreed within 0.13 meV per atom in nine of ten, but about one magnetic run in fifty ended in another state."}, "notes": ["A learned potential took the relaxation's first steps, and DFT finished it. No distortion of lower symmetry was looked for, except any that an order of spins or orbitals brings, so the crystal may be unstable against one.", "The values with spin–orbit coupling rest on a further run, with no atom moved. All the others leave it out. In our tests on six compounds, our DFT code and VASP differed by 0.01 eV per atom on average in the coupling's effect on the formation energy. The coupling's change in the states at the Fermi level is from a coarse mesh of k-points, which in our tests left it up to 0.06 per eV per atom off.", "The hull is built from a list of measured and predicted phases of these elements, in the same method. Most of those were relaxed by a learned potential and then loosely by DFT, which in a few left the potential's cell as it was.", "The states at the Fermi level are averaged over about 0.1 eV.", "The formation energy is relative to double hcp Nd, fcc Pt and fcc Al.", "Nd is calculated as trivalent, with its 4f electrons held in the core, so their moment and levels are left out. Its PAW file is pslibrary's, regenerated with an added f projector that was set by agreement with VASP.", "Holding 4f in the core leaves false steps in formation energy from one lanthanide to the next. The energy above the hull mostly cancels these steps. A frozen 4f shell overstates the lanthanides' contraction. In our r²SCAN tests against measured cells, insulators' volumes were typically 2% too large with Pr or Nd and 1 to 2% too small with Dy to Tm, against 0.5% too large with Y, La or Lu.", "Its values with spin–orbit coupling are our DFT code's without it, plus the changes that VASP finds in r²SCAN, since our DFT code can't add it with our PAW files that hold 4f electrons in the core."], "caution": "Some of these results are doubtful; see the notes after them.", "structure": {"cell": {"a": 7.159, "b": 4.493, "c": 7.804}, "sites": [["Nd", "4c", 0.0305, 0.25, 0.1809], ["Pt", "4c", 0.2831, 0.25, 0.8869], ["Al", "4c", 0.1427, 0.25, 0.5664]], "relaxed_in": "r²SCAN", "before_relaxation": {"source": "a calculated one from the Materials Project", "space_group": "Pnma", "cell": {"a": 7.19, "b": 4.478, "c": 7.799}, "sites": [["Nd", "4c", 0.0288, 0.25, 0.1817], ["Pt", "4c", 0.2843, 0.25, 0.8886], ["Al", "4c", 0.1438, 0.25, 0.5675]]}}, "values": {"formation_energy_eV_per_atom": -1.143, "energy_above_hull_meV_per_atom": 0, "band_gap_eV": 0.0, "states_at_fermi_level_per_eV_per_atom": 0.59, "unenhanced_sommerfeld_coefficient_mJ_per_K2_per_mol_of_atoms": 1.4, "density_g_per_cm3": 9.69, "volume_Å3_per_atom": 20.92, "magnetic_order_without_4f_moments": "none", "formation_energy_with_spin_orbit_eV_per_atom": -1.131, "band_gap_with_spin_orbit_eV": 0.0, "states_at_fermi_level_with_spin_orbit_per_eV_per_atom": 0.59, "dimensions_of_bonding": 3, "is_polar": false, "nearest_neighbours_Å": {"Pt–Al": 2.6, "Nd–Pt": 2.92}, "neighbours": {"Nd": "5 Pt (1 at 2.92, 2 at 3.07 and 2 at 3.22 Å), 6 Al at 3.11 to 3.38 Å and 4 Nd (2 at 3.63 and 2 at 3.74 Å)", "Pt": "4 Al (1 at 2.60 and 3 at 2.70 Å) and 5 Nd (1 at 2.92, 2 at 3.07 and 2 at 3.22 Å)", "Al": "4 Pt (1 at 2.60 and 3 at 2.70 Å), 6 Nd at 3.11 to 3.38 Å and 2 Al at 3.21 Å"}, "lowest_mixture_of_other_formulas": [{"formula": "NdPtAl2", "space_group": "Cmcm", "share_of_atoms": 0.667, "formation_energy_eV_per_atom": -1.029, "structure_is_by_analogy": true}, {"formula": "NdPt", "space_group": "Pnma", "share_of_atoms": 0.333, "formation_energy_eV_per_atom": -1.251, "structure_is_from": "the Materials Project"}], "energy_above_that_mixture_meV_per_atom": -40}, "measured": ["The measured magnetic order is ferromagnetic, by magnetic measurements, at low temperature (quoted by Gupta and Suresh, arXiv:1408.3238, 2014). The calculation holds the 4f electrons of Nd in the core, and so leaves out their moments.", "The measured Curie temperature is 19.2 K, by magnetic measurements (quoted by Gupta and Suresh, arXiv:1408.3238, 2014). The calculation holds the 4f electrons of Nd in the core, and so leaves out their moments.", "A real order can be non-collinear, or repeat over a longer distance than any of the few arrangements that are calculated."], "notes_on_the_results": {"notes": ["Learned potentials relaxed some other structures of this formula and put them higher, and DFT didn't calculate them, so one may still be lower. The nearest is in space group P-62m, and is estimated to lie about 30 meV per atom higher.", "The relaxed crystal is itself among the listed phases, one from the Materials Project, and the Materials Project or the COD lists a sample in its space group.", "No lower state came from starting with parallel or opposed spins."]}, "run_times": {"relaxation_and_ground_state": ["The learned potential PET-OMat, first guess at the structure, which DFT may not use (12 atoms): 12 s on 4 vCPUs (AMD EPYC).", "Our DFT code, r²SCAN single point, 7 runs (12 atoms): from 12 s (144 k-points, light settings) to 38 s (144 k-points, spin-polarised, light settings) on 4 vCPUs (AMD EPYC), summing to 2.9 min.", "Our DFT code, r²SCAN single point, 4 runs: from 10 s (12 atoms, 144 k-points, spin-polarised, light settings) to 19 s (24 atoms, 72 k-points, spin-polarised, light settings) on 16 vCPUs (AMD EPYC), summing to 60 s.", "Our DFT code, r²SCAN relaxation, 2 runs (12 atoms): 13 s (160 k-points, 6 steps) and 14 s (360 k-points, 3 steps) on 16 vCPUs (AMD EPYC).", "Our DFT code, r²SCAN single point with band energies (12 atoms, 200 k-points, bands at 176 k-points): 10 s on 16 vCPUs (AMD EPYC)."]}}